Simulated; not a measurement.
{"formula": "VPO4", "space_group": "Cmcm", "property": "altermagnetism and spin splitting", "method": {"name": "r²SCAN+U (U = 1 eV on V)", "program": "dft", "known_error": "Its classing of a given order agreed with a second analysis for all 137 antiferromagnets in our tests, so it is as sure as the calculated order and structure."}, "notes": ["These values belong to the calculated collinear order, which may well not be the real one, and another order would have others.", "The remaining notes are on the crystal's structure and ground state.", "In our tests on oxides, the gap in r²SCAN with a U missed measured ones by 0.5 eV on average, and was about as often too wide as too narrow.", "r²SCAN+U can choose the wrong magnetic order, or give one to a crystal that really has none."], "values": {"is_altermagnet": false, "largest_spin_moment_within_a_sphere_μB": 1.52, "best_other_order_less_best_altermagnet_meV_per_magnetic_atom": -2.2}, "measured": ["Measured: ordered moment 0.8 μB (for V, at 2 K, by neutron diffraction, on a powder).", "Measured: ordered moment 0.8 μB (for V, 2 K, neutron powder diffraction)."], "structure": {"cell": {"a": 5.25, "b": 7.81, "c": 6.294}, "sites": [["V", "4a", 0, 0, 0], ["P", "4c", 0, 0.3505, 0.25], ["O", "8f", 0, 0.2439, 0.0482], ["O", "8g", 0.2432, 0.4659, 0.25]], "relaxed_in": "r²SCAN+U (U = 1 eV on V)", "starting_structure": "a measured one from the Crystallography Open Database"}, "ground_state": {"method": "r²SCAN+U", "program": "dft", "energy_above_hull_meV_per_atom": 0, "magnetic_order": "antiferromagnetic"}, "notes_on_the_results": {"notes": ["In the calculated order, spins are opposed in all of the V–V pairs at 3.15 Å. The real crystal's pattern can be another.", "It isn't an altermagnet, since a translation takes one spin's atoms to the other's, which makes the two spins' bands the same at every k-point. Of the orders that were searched, the best altermagnet lies 2.2 meV per V higher. That compares the best order of each sort on the structure and k-points of the search's rougher runs, and so leaves out what each gains by relaxing."]}}